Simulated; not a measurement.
{"step": "WOF4* + Si* → WOF3* + SiF*", "face": "W(110)", "about": "Part of a network of reactions for the thermal atomic layer deposition of W on itself. The slab was cut from the crystal at rev-vdW-DF2's lattice (a = 3.172 Å), and is 6.7 Å thick, with its lowest 50% of atoms held. In rev-vdW-DF2's tests of this slab with Cl, CO and an adatom, a finer k-mesh than the energies' moved an energy of adsorption by up to 0.04 eV (2.1%), a wider cell (where the site was the same) by 0.010 eV (0.5%), and more held layers by 0.02 eV (0.8%), where the percentages are of those energies' mean size.", "method": "Plane-wave PAW DFT in our DFT code. rev-vdW-DF2 made the structures and vibrations, from starts that learned potentials proposed, and r²SCAN+rVV10, optB88-vdW and RPBE are single points on those structures. optB88-vdW is close kin to rev-vdW-DF2, so their agreement shows little, and RPBE has no dispersion, so it binds large fragments too weakly. A star marks what is adsorbed. Each fragment is alone in its cell on a clean face, where a film that grows is crowded and rough. Energies are electronic, with no zero-point energy unless they say so. The slab is W64, with its lowest 32 atoms held, in a cell of 1.14 nm² by 25 Å, with a dipole correction. Its k-mesh is 3×3 for structures and 3×3 for energies, which are extrapolated from a Gaussian smearing of 0.2 eV. Each energy had a search for lower electronic states. rev-vdW-DF2's also tested for a magnet, and the other methods have spin only where it found one. Wavenumbers are with the slab held still, so by the reduced mass the stretch of a bond to one of its atoms is too low, by up to about half where that atom is much the lighter. Reactants and products are each at their lowest found, and apart, from runs that aren't among those timed here. For a metal complex that any cycle doses, a whole silane, H2, O2, O3 and N2O, that is only among the forms in which it lands from the gas. Atoms count as bonded within 1.22 times the sum of their covalent radii plus 0.1 Å, and hollows of different stacking aren't told apart.", "search": "The learned potential PET-MAD began 18 scans and 40 guesses with the bonds half made, and refined the lowest, which it also tried at 24 other places. Another learned potential climbed from 32 copies of the lowest tops. DFT tried 3 of the lowest paths, and a lower one may exist. Moves between sites and conformers are taken to be faster than the step. One calculator jumped between all these structures, which is the likely cause of any warning on its trajectory's energy.", "known_errors": ["Against 15 barriers of small molecules on Ru, Rh, Ir and NiAl, derived from measurements (three are those of functionals that match molecular beams, one of them RPBE), the mean absolute error was 0.41 eV (46% of the mean size) in rev-vdW-DF2, 0.50 (55%) in r²SCAN+rVV10, 0.35 (39%) in optB88-vdW and 0.16 (18%) in RPBE. On average rev-vdW-DF2 put the 7 from the gas 0.56 eV (77%) too low, the 5 splittings on the surface 0.29 eV (31%) too low and the 3 recombinations 0.28 eV (22%) too high. In rev-vdW-DF2, 29 differences between them of over 0.2 eV (0.87 on average) were 58% off, and 86% had the right sign. So rev-vdW-DF2 missed our pass mark (0.2 eV and 25%, with differences under 50% off and 85% right in sign). RPBE met it. Trends between faces are barely tested. No measured case had a halogen, a precursor or a large ligand, or was on Mo or a silicide.", "In all 26 whole reactions that were checked against tabulated enthalpies (of metal halides, carbonyls and RuO₄), all four methods put the way from the gaseous precursor to the film too far uphill, by a mean 1.6 to 1.9 eV a molecule (47% to 57% of the mean size). Their spread doesn't show this error, and how it's shared among the steps is unknown.", "A random 162 steps were searched again on PET-MAD alone, about three times as hard and from another seed. In rev-vdW-DF2 its top was over 0.1 eV lower (about 14% of a typical barrier) in 24, and that much higher in 11. Only 10 of the lower ones were converged saddles that lead to the products, and those were at most 0.5 eV lower.", "As a test of the program alone, VASP made r²SCAN+rVV10 single points on the same structures for 1099 steps of smaller fragments without spin. Its barriers differed from our DFT code's by a mean 0.004 eV (0.6% of their mean size), and by at most 0.03."], "outcome": "The top is a saddle that was converged on DFT's forces, with a negative curvature along its mode. DFT relaxations from its two sides gave the structures before and after it. Those could stop at 0.05 eV/Å, so either may be a shelf and no true minimum.", "top_above_the_reactants_eV": {"rev-vdW-DF2": 0.42, "r²SCAN+rVV10": 0.5, "optB88-vdW": 0.45, "RPBE": 0.53, "range": "0.11 eV, 23% of their mean size (0.08 eV without RPBE)"}, "reaction_energy_eV": {"rev-vdW-DF2": -1.07, "r²SCAN+rVV10": -1.1, "optB88-vdW": -1.06, "RPBE": -1.31, "range": "0.25 eV, 22% of their mean size (0.04 eV without RPBE)", "signs": "agree"}, "rates": {"about": "By transition-state theory, at kT/h over the highest in free energy of the top and the two sides, with no tunnelling, diffusion or count of equivalent paths. Where two fragments meet, a constant is per site, and is to be multiplied by both coverages. The adsorbate's atoms vibrate harmonically on a rigid slab, with imaginary modes and those under 50 cm⁻¹ raised to that, which understates the entropy of what is loosely bound.", "°C": [200, 300, 400], "forward": {"rev-vdW-DF2_zero_point_change_to_the_top_eV": -0.02, "rev-vdW-DF2_prefactor_over_the_top_at_300_°C_per_s": "7.5e+12", "log10_rate_constant_per_s": {"rev-vdW-DF2": [8.6, 9.4, 9.9], "r²SCAN+rVV10": [7.8, 8.7, 9.3], "optB88-vdW": [8.3, 9.1, 9.7], "RPBE": [7.4, 8.4, 9.1], "range": [1.2, 1.0, 0.8], "range_without_RPBE": [0.8, 0.7, 0.6]}}, "backward": {"rev-vdW-DF2_zero_point_change_to_the_top_eV": -0.04, "rev-vdW-DF2_prefactor_over_the_top_at_300_°C_per_s": "3.6e+12", "log10_rate_constant_per_s": {"rev-vdW-DF2": [-3.0, -0.2, 1.7], "r²SCAN+rVV10": [-4.2, -1.2, 0.8], "optB88-vdW": [-3.2, -0.4, 1.5], "RPBE": [-6.8, -3.4, -1.0], "range": [3.8, 3.2, 2.7], "range_without_RPBE": [1.2, 1.0, 0.9]}}}, "in_rev-vdW-DF2": {"apart": {"WOF4*": "W to 4 W; F to 1 W (×3); O to 1 W", "Si*": "Si to 4 W", "WOF3*": "W to 4 W; F to 1 W (×2); O to 1 W", "SiF*": "Si to 4 W"}, "along_the_path": {"before": {"eV_against_the_top_on_the_structures_mesh": -0.07, "parting_W1–F3_Å": 1.89, "forming_F3–Si7_Å": 2.8, "bonded": "W to 4 W; F to 1 W (×2); O to 3 W; Si to 4 W"}, "top": {"eV_against_the_top_on_the_structures_mesh": 0.0, "parting_W1–F3_Å": 1.99, "forming_F3–Si7_Å": 2.22, "bonded": "W to 4 W; F to 1 W (×2); O to 3 W; Si to 4 W"}, "after": {"eV_against_the_top_on_the_structures_mesh": -0.89, "parting_W1–F3_Å": 3.71, "forming_F3–Si7_Å": 1.6, "bonded": "W to 4 W; F to 1 W (×2); O to 3 W; Si to 4 W"}}, "at_the_top": {"bonds_to_the_slab_Å": {"W1–W(s)": [2.71, 2.8, 2.88, 3.22], "F2–W(s)": [2.04], "F4–W(s)": [2.54], "O6–W(s)": [2.07, 2.14, 2.19], "Si7–W(s)": [2.42, 2.51, 2.75, 2.91]}, "own_bonds_Å": {"W1–F2": 2.21, "W1–F3": 1.99, "W1–F4": 1.94, "W1–F5": 1.91, "W1–O6": 2.13, "W1–Si7": 3.11, "F3–Si7": 2.22}, "bader_charge_e": -1.79, "bader_charges_e": {"W1": 1.92, "F2": -0.69, "F3": -0.69, "F4": -0.65, "F5": -0.61, "O6": -1.14, "Si7": 0.06}, "work_function_eV": {"clean": 5.02, "with_it": 5.58}, "d_band_centre_of_the_bonded_atoms_when_clean_eV": 0.0, "largest_move_of_a_slab_atom_Å": 0.2, "wavenumbers_cm-1": "124i 56 76 99 103 129 144 171 184 216 237 254 290 328 376 418 444 474 508 546 586", "structure_Å": "W1 0.00 0.00 2.17; F2 -1.75 1.35 2.20; F3 0.54 1.47 3.40; F4 1.75 -0.72 2.61; F5 -1.28 -0.83 3.31; O6 0.01 -1.96 1.33; Si7 1.46 2.72 1.81; W(s) -2.08 1.45 0.20; W(s) -1.27 -1.11 -0.05; W(s) 0.65 1.40 -0.05; W(s) 1.63 -1.15 0.10; W(s) -0.20 -3.69 0.08; W(s) 3.42 1.47 0.05; W(s) 2.56 4.08 0.01; W(s) -0.20 4.04 0.07"}}, "run_times": ["a search for a fragment's poses with the learned potential PET-MAD (70 atoms): 637 s on 16 vCPUs (AMD EPYC).", "a search for a step's saddles with the learned potential PET-MAD (71 atoms): 1,442 s on 16 vCPUs (AMD EPYC).", "rev-vdW-DF2 search for a saddle and its ends in our DFT code, with the learned potential PET-MAD choosing the steps, 2 runs (71 atoms): 1,484 to 2,514 s each on 16 vCPUs (Intel Xeon).", "rev-vdW-DF2 relaxation of a slab in our DFT code (64 atoms): 78 s on 16 vCPUs (Intel Xeon).", "rev-vdW-DF2 single point on a slab in our DFT code, with a search for lower electronic states, 3 runs (64 to 71 atoms): 122 to 552 s each on 16 vCPUs (AMD EPYC, Intel Xeon).", "r²SCAN+rVV10 single point on a slab in our DFT code, with a search for lower electronic states, 2 runs (64 to 71 atoms): 151 to 375 s each on 16 vCPUs (AMD EPYC, Intel Xeon).", "optB88-vdW single point on a slab in our DFT code, with a search for lower electronic states, 2 runs (64 to 71 atoms): 45 to 74 s each on 16 vCPUs (AMD EPYC, Intel Xeon).", "RPBE single point on a slab in our DFT code, with a search for lower electronic states, 2 runs (64 to 71 atoms): 29 to 47 s each on 16 vCPUs (AMD EPYC).", "searches for saddles and their ends with a learned potential, and not DFT (71 atoms): 10 s on one shared H100.", "rev-vdW-DF2 force constants of an adsorbate by finite differences in our DFT code, 2 runs (71 atoms): 851 to 1,509 s each on 16 vCPUs (Intel Xeon)."]}